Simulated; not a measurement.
{"formula": "Mn3Pt7", "space_group": "C2/m", "property": "relaxed structure and formation energy", "method": {"name": "r²SCAN", "program": "our DFT code", "known_error": "On magnetic metals in our tests, it missed measured formation enthalpies by 0.08 eV per atom and volumes by 2% on average. Its competing phases and elements may have used one too. Put on one zero, their energies agreed within 0.13 meV per atom in nine of ten, but about one magnetic run in fifty ended in another state."}, "notes": ["A learned potential took the relaxation's first steps, and DFT finished it. No distortion of lower symmetry was looked for, except any that an order of spins or orbitals brings, so the crystal may be unstable against one.", "The values with spin–orbit coupling rest on a further run, with no atom moved and the spins started along c. All the others leave it out. In our tests on six compounds, our DFT code and VASP differed by 0.01 eV per atom on average in the coupling's effect on the formation energy.", "The hull is built from a list of measured and predicted phases of these elements, in the same method. Most of those were relaxed by a learned potential and then loosely by DFT, which in a few left the potential's cell as it was.", "In our tests the cohesive energies of 22 transition metals missed by 0.4 eV per atom on average, and a compound carries its elements' errors in proportion.", "The states at the Fermi level are averaged over about 0.1 eV.", "A label such as Mn1 counts that element's sites, in the structure's order.", "The formation energy is relative to antiferromagnetic δ-Mn (lower in r²SCAN than its usual form) and fcc Pt.", "Our list of phases has no other structure of this formula, so none was compared.", "r²SCAN can give a metal moments that are too large, or that the real one lacks, and can choose the wrong order."], "structure": {"cell": {"a": 14.162, "b": 3.913, "c": 5.518, "beta": 102.01}, "sites": [["Mn", "2a", 0, 0, 0], ["Mn", "4i", 0.1982, 0, 0.6058], ["Pt", "2c", 0, 0, 0.5], ["Pt", "4i", 0.2011, 0, 0.1067], ["Pt", "4i", 0.3967, 0, 0.695], ["Pt", "4i", 0.4007, 0, 0.1978]], "relaxed_in": "r²SCAN", "before_relaxation": {"source": "a calculated one from the Alexandria database", "space_group": "C2/m", "cell": {"a": 14.269, "b": 3.925, "c": 5.547, "beta": 102.35}, "sites": [["Mn", "2a", 0, 0, 0], ["Mn", "4i", 0.1965, 0, 0.611], ["Pt", "2c", 0, 0, 0.5], ["Pt", "4i", 0.2028, 0, 0.1128], ["Pt", "4i", 0.3953, 0, 0.6877], ["Pt", "4i", 0.4018, 0, 0.1929]]}}, "values": {"formation_energy_eV_per_atom": -0.545, "energy_above_hull_meV_per_atom": 21, "cohesive_energy_eV_per_atom": 5.49, "band_gap_eV": 0.0, "states_at_fermi_level_per_eV_per_atom": 0.66, "unenhanced_sommerfeld_coefficient_mJ_per_K2_per_mol_of_atoms": 1.56, "density_g_per_cm3": 17.0, "volume_Å3_per_atom": 14.95, "magnetic_order": "antiferromagnetic", "kind_of_order_is_decided_in_this_method": true, "net_moment_μB_per_formula_unit": 0.0, "formation_energy_with_spin_orbit_eV_per_atom": -0.521, "band_gap_with_spin_orbit_eV": 0.0, "states_at_fermi_level_with_spin_orbit_per_eV_per_atom": 0.68, "dimensions_of_bonding": 3, "is_polar": false, "nearest_neighbours_Å": {"Mn–Pt": 2.73}, "neighbours": {"Mn1": "12 Pt (6 at 2.76 and 6 at 2.79 Å) [cuboctahedron]", "Mn2": "10 Pt (4 at 2.73, 2 at 2.75 and 4 at 2.76 Å) and 2 Mn at 2.84 Å [cuboctahedron]", "Pt1": "4 Mn (2 at 2.75 and 2 at 2.76 Å) and 8 Pt (4 at 2.76 and 4 at 2.79 Å) [cuboctahedron]", "Pt2": "5 Mn (2 at 2.73, 2 at 2.76 and 1 at 2.79 Å) and 7 Pt at 2.75 to 2.79 Å [cuboctahedron]", "Pt3": "5 Mn (2 at 2.73, 1 at 2.75 and 2 at 2.79 Å) and 7 Pt at 2.75 to 2.81 Å [cuboctahedron]", "Pt4": "4 Mn at 2.76 Å and 8 Pt at 2.76 to 2.81 Å [cuboctahedron]"}, "lowest_mixture_of_other_formulas": [{"formula": "MnPt3", "space_group": "Pm-3m", "share_of_atoms": 0.6, "formation_energy_eV_per_atom": -0.515, "structure_is_from": "the Materials Project"}, {"formula": "Mn3Pt5", "space_group": "Cmmm", "share_of_atoms": 0.4, "formation_energy_eV_per_atom": -0.642, "structure_is_by_analogy": true}], "energy_above_that_mixture_meV_per_atom": 21}, "notes_on_the_results": {"notes": ["The relaxed crystal is itself among the listed phases, one from Alexandria."]}, "run_times": {"relaxation_and_ground_state": ["The learned potential PET-OMat, first guess at the structure, which DFT may not use (10 atoms): 8 s on 4 vCPUs (Intel Xeon).", "Our DFT code, r²SCAN single point, 12 runs (spin-polarised): from 10 s (10 atoms, 72 k-points) to 3.4 min (20 atoms, 192 k-points, light settings) on 4 vCPUs, summing to 12 min.", "Our DFT code, r²SCAN single point, 3 runs (spin-polarised, light settings): from 15 s (10 atoms, 315 k-points) to 19 s (20 atoms, 168 k-points) on 16 vCPUs, summing to 50 s.", "Our DFT code, r²SCAN single point, 5 runs (20 atoms, spin-polarised, light settings): from 3 s (180 k-points) to 3 s (168 k-points) on one H100 GPU, summing to 17 s.", "Our DFT code, r²SCAN relaxation, 4 runs (spin-polarised): from 21 s (10 atoms, 280 k-points, 5 steps) to 44 s (20 atoms, 324 k-points, 4 steps) on 16 vCPUs, summing to 2.2 min.", "Our DFT code, r²SCAN relaxation (10 atoms, 648 k-points, spin-polarised, 4 steps): 4 s on one H100 GPU.", "Our DFT code, r²SCAN single point with band energies (20 atoms, 324 k-points, bands at 236 k-points, spin-polarised): 65 s on 16 vCPUs (AMD EPYC).", "Our DFT code, r²SCAN single point with density of states (20 atoms, 80 k-points, 640-point k-mesh for the density of states, spin-polarised): 41 s on 16 vCPUs (AMD EPYC).", "Our DFT code, r²SCAN+SOC single point with density of states (20 atoms, 80 k-points, 640-point k-mesh for the density of states): 21 min on 16 vCPUs (Intel Xeon).", "Together these used 7.7 vCPU-hours and 21 s of an H100."]}}